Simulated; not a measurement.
{"formula": "Ta3GaSi", "space_group": "Cmmm", "property": "optical response and colour of a metal", "method": {"name": "r²SCAN", "program": "dft", "known_error": "In our tests on 21 metals, its reflectance near 633 nm missed the measured one by 4 percentage points in the median, but by 19 to 28 in copper, TiN and AuAl₂, and in an earlier test by 38 in VN."}, "notes": ["The spectrum is that of independent particles, without local fields or spin–orbit coupling. The free electrons' damping isn't calculated, but taken as 0.1 eV. The transitions between bands are smeared by 0.1 eV, and their lifetimes, which would smooth peaks and dips, are left out.", "A reflectance is a flat surface's at normal incidence, and the colour is that of its mirror reflection in daylight. They and ε are means over polarisations. The film is free-standing and has that mean ε, and the sunlight is AM1.5G. The sphere is far smaller than the wavelength, and a value for a range is a mean over photon energy.", "The lowest plasmon is taken as the first energy at which ε₁ rises through zero with an ε₂ under 2, or under 5 if that zero is sharp. The strongest peak of energy loss can lie far higher. Over 8 eV ε₁ often grazes zero, so the plasmon can be many eV wide, and another zero could have counted. Its energy hasn't been tested against measurement."], "values": {"unscreened_plasma_energy_of_free_electrons_eV": 3.22, "least_unscreened_plasma_energy_over_polarisations_eV": 3.03, "polarisation_of_plasmon_and_onset": "none, as they are those of the mean ε", "lowest_plasmon_eV": 20.54, "interband_onset_eV": null, "reflectance_percent": {"450 nm": 47, "550 nm": 51, "633 nm": 52, "650 nm": 52}, "permittivity_at_633_nm": {"ε1": 3.6, "ε2": 21}, "interband_ε2": {"0.5 eV": 66, "0.75 eV": 43, "1 eV": 39, "1.25 eV": 30, "1.5 eV": 26, "2 eV": 20, "3 eV": 16, "5 eV": 11}, "colour_CIELAB": {"L*": 76, "a*": -1, "b*": 4, "C*": 4}, "sunlight_absorbed_by_an_opaque_piece_percent": 44, "daylight_through_a_10_nm_film_percent": 23, "width_of_hyperbolic_range_eV": 0.0, "absorption_of_a_small_sphere_in_water_um2_per_um3": {"400 to 700 nm": 13, "700 to 1350 nm": 4.9}, "mean_interband_ε2_from_800_to_2500_nm": 38}, "structure": {"cell": {"a": 9.516, "b": 9.649, "c": 3.485}, "sites": [["Ta", "4e", 0.25, 0.25, 0], ["Ta", "4h", 0.1663, 0, 0.5], ["Ta", "4j", 0, 0.3182, 0.5], ["Ga", "4g", 0.3731, 0, 0], ["Si", "4i", 0, 0.1251, 0]], "relaxed_in": "r²SCAN", "starting_structure": "a calculated one, made by putting other elements into a structure from the Materials Project or the Crystallography Open Database and relaxing it with the learned potential PET-OMat"}, "ground_state": {"method": "r²SCAN", "program": "dft", "energy_above_hull_meV_per_atom": 22, "magnetic_order": "none"}, "notes_on_the_results": {"notes": ["The free electrons' plasma energy is 3.22 eV (3.3 along a, 3.3 along b and 3.0 along c). The mean ε₁ first rises through zero at 0.79 eV, but with an ε₂ of 44 that is too damped to count as a plasmon. The lowest zero that is sharp, or has little loss, is the plasmon at 20.54 eV.", "The mean ε₂ of the transitions between bands is already over 1 at 0.3 eV, the lowest energy that is looked at, so no onset is given. A clear window, in which it stays under 1 just above the plasmon, is looked for only where the plasmon lies under 5 eV.", "At 633 nm, depending on the polarisation, it reflects 53% along a, 51% along b and 51% along c, a contrast of 3 points by the unrounded values.", "The absorption of a small sphere of it in water has no strong, clear peak between 0.5 and 5 eV, but rises to 44 μm² per μm³ by 5 eV. The sphere's plasmon needs ε₁ near −3.5 and a small ε₂.", "From 4.30 eV to 7.51 eV, ε₁ is negative for one polarisation and positive for another, and that is the widest of several such stretches. But to count as hyperbolic it has to be larger in size than ε₂ in both, and no such range is 0.05 eV wide. Within that stretch it comes nearest at 6.93 eV, where ε is 2.1 + 8.4i along a, 0.85 + 8.7i along b and −1.9 + 7.8i along c."]}, "run_times": {"this_property": ["r²SCAN single point with independent-particle optics (10 atoms, 400 k-points, 79 empty bands, k·p interpolation between the k-points): 30 min on 4 vCPUs (AMD EPYC)."]}}